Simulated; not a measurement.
{"formula": "CrSi2", "space_group": "P6_222", "property": "large polarons", "method": {"name": "r²SCAN, by Fröhlich's model and Feynman's solution of it, from the band masses, the Born charges and the vibrations at Γ", "program": "dft", "known_error": "In our tests on six simple semiconductors and halides, the electrons' coupling lay within 20% of the value that follows from measurements in five (listed by Devreese, arXiv:cond-mat/0004497) and was half of it in CuCl (whose measured phonon we took from memory), and holes, edges of d or f bands and compounds of Pb, Bi or Po weren't tested."}, "notes": ["Masses are in electron masses, at the polar phonons' energy from each band edge, and α is the Fröhlich coupling. The model leaves out short-range forces, which can trap a carrier whatever its α.", "The remaining notes are on the crystal's structure and ground state.", "A real form can lie above another if it is made at high pressure or temperature. DFT can also misrank two forms, as r²SCAN puts rutile above anatase, and hcp Co above bcc.", "r²SCAN puts the magnetic metals Cr, Fe and Co too low in energy beside many of their compounds, so one that has been made can seem unstable, most of all where that element is among its competing phases.", "In an intermetallic compound, boride, carbide or silicide of a transition metal, the gap in r²SCAN can be too wide as well as too narrow."], "caution": "Some of these results are doubtful; see the notes after them.", "structure": {"cell": {"a": 4.365, "c": 6.314}, "sites": [["Cr", "3c", 0.5, 0, 0], ["Si", "6i", 0.1661, 0.3322, 0]], "relaxed_in": "r²SCAN", "starting_structure": "a measured one from the Crystallography Open Database"}, "values": {"electron_frohlich_coupling": 0.282, "electron_polaron_binding_meV": 16, "electron_polaron_mass_m_e": 0.98, "hole_frohlich_coupling": 0.318, "hole_polaron_binding_meV": 19, "hole_polaron_mass_m_e": 1.3, "mean_longitudinal_polar_phonon_meV": 58}, "ground_state": {"method": "r²SCAN", "program": "dft", "energy_above_hull_meV_per_atom": 21, "magnetic_order": "none"}, "notes_on_the_results": {"notes": ["ε∞ is 26.80 and ε₀ is 53.9, and 1/ε∞ − 1/ε₀, as a mean over directions, is 0.0188. The longitudinal polar modes that screen most lie between 44 and 63 meV.", "Electrons, at M: the conductivity mass is 0.94, and α uses ⟨√m⟩² = 0.95. Summed over the polar modes, α is 0.28, and with a mean phonon of 58 meV the length √(ħ/2mω) is 8.3 Å. The polaron is bound by 16.5 meV, and its mass is 0.98.", "Holes, at L: the conductivity mass is 1.2, and α uses ⟨√m⟩² = 1.2. Summed over the polar modes, α is 0.32, and with a mean phonon of 58 meV the length √(ħ/2mω) is 7.3 Å. The polaron is bound by 18.5 meV, and its mass is 1.3.", "With so narrow a calculated gap, ε∞ and a light band's mass can be far off, and the polarons' values with them.", "The remaining notes are on the crystal's structure and ground state.", "The crystal lies 21 meV per atom above another structure of this formula, one from the Materials Project in space group I4/mmm."]}, "run_times": {"this_property": ["r²SCAN DFPT Γ-point phonons, permittivity and Born charges with their ground state (9 atoms, 486 k-points, 600-point k-mesh for the field's response in a reduced basis): 4.7 min on 16 vCPUs (Intel Xeon).", "r²SCAN single point with band energies, 3 runs (9 atoms, 245 k-points): from 7 s (bands at 6 k-points) to 11 s (bands at 49 k-points) on 4 vCPUs (Intel Xeon), summing to 28 s.", "Together these used 77 vCPU-minutes."]}}